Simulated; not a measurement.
{"formula": "VAl", "space_group": "Cmmm", "property": "magnetocrystalline anisotropy and orbital moments", "method": {"name": "r²SCAN with spin–orbit coupling, in the projected form, by second variation, summed by tetrahedra", "program": "dft", "known_error": "On 20 ferromagnetic metals in our tests, given their measured structures and orders, it had the measured easy direction for 16 and the anisotropy constant within a factor of two for 10, but another order can reverse its sign. r²SCAN has no unique form for spins that can tilt. On 60 random magnets with small cells, in the DFT code but with smearing, older PAW data and coarser k-meshes, the spin–orbit part in its multicollinear form, which we trust less, differed from the projected form's by a median of 21%, and had the other sign for 6. In the projected form, second variation came within 10% of self-consistent runs for 56 of the 58 of those that had both."}, "notes": ["In the calculated order, spins are opposed in all of the V–V pairs at 2.69 Å and in none at 3.48 Å. The real crystal's pattern can be another.", "The anisotropy is for 0 K, and includes the dipolar energy. We haven't tested the orbital moments against measurements.", "The remaining notes are on the crystal's structure and ground state.", "r²SCAN can give a metal moments that are too large, or that the real one lacks, and can choose the wrong order.", "r²SCAN's large moments on V made several metals' volumes over 5% too large in our tests."], "structure": {"cell": {"a": 3.479, "b": 4.114, "c": 4.062}, "sites": [["V", "2a", 0, 0, 0], ["Al", "2c", 0.5, 0, 0.5]], "relaxed_in": "r²SCAN", "starting_structure": "a calculated one from the Materials Project"}, "values": {"anisotropy_constant_MJ_per_m3": 0.21, "anisotropy_energy_meV_per_magnetic_atom": 0.039, "easy_axis": "c", "direction_is_clear_of_the_k_point_error": true, "orbital_moments_μB": {"spins along c": {"V": -0.013}, "spins along b": {"V": -0.01}}}, "ground_state": {"method": "r²SCAN", "program": "dft", "energy_above_hull_meV_per_atom": null, "magnetic_order": "antiferromagnetic"}, "notes_on_the_results": {"notes": ["Spin–orbit coupling is added to the collinear state by second variation. In r²SCAN the spin moments within atomic spheres are V ±1.56 μB.", "The easiest direction is c. Spins along b cost 0.0390 meV per magnetic atom more, and along a, the hardest, 0.0398. The barrier between the first two is K = 0.215 MJ/m³, to within about 0.003 from the k-points and how they are summed.", "In meV per magnetic atom, the energy along b less that along c is made of +0.0181 from spin–orbit coupling in second variation with smearing, −0.0002 from removing the smearing and +0.0211 from the dipolar fields between the atoms (without a sample's shape). Half the change in each element's spin–orbit energy is V +0.0168, Al +0.0012. That splits what two elements cause together equally between them, and would add up to the first part if second order were exact.", "Orbital moments are means over a site's atoms, projected on orthogonalised (Löwdin) atomic orbitals, in second variation, and positive where parallel to the atom's spin.", "The dipolar part is summed over the spin density of the run without spin–orbit coupling. It leaves out each atom's field on itself, taking an atom to be all the points that lie nearest to it. With touching spheres as the atoms, it would be +0.0227 meV per magnetic atom, in place of +0.0211.", "In its projected form, r²SCAN sees the spin density only along the direction that is being tested, so a tilt of the spins away from that direction has no exchange field.", "The finest k-mesh has 6,912 points. The directions' energies are summed on it by tetrahedra, which have no smearing but converge more slowly with the k-mesh. The density, the spin and orbital moments and the elements' shares have a Gaussian smearing of 0.1 eV. The PAW data and the cutoff, of 429 eV, are the defaults of the DFT code.", "The remaining notes are on the crystal's structure and ground state.", "The energy above the hull isn't given."]}, "run_times": {"this_property": ["r²SCAN single point (4 atoms, 864 k-points, spin-polarised): 10 s on 4 vCPUs (Intel Xeon).", "NumPy and SciPy, dipolar sum over the spin density: 1 s on 4 vCPUs (Intel Xeon).", "r²SCAN single point with force-theorem magnetic anisotropy, continued from the converged state (4 atoms, 864 k-points, 6,912-point k-mesh for the non-self-consistent bands, spin-polarised): 86 s on 4 vCPUs (Intel Xeon).", "Together these used 6.5 vCPU-minutes."]}}